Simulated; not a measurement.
{"subject": "Diffusion of one W adatom on W(110) with Mn in a quarter of its top layer", "series": ["Adatoms on W(110) with Mn in a quarter of its top layer, in which the adatom changes", "W adatoms on W(110), with a solute in a quarter of its top layer, in which the solute changes"], "substrate": "The cell has Mn₄W₆₀ and one adatom, in 10.93 × 10.93 Å at 109°, and is 22.2 Å high. It was cut from the bcc crystal (a = 3.154 Å in PBEsol), with close-packed rows along x, and its lowest 32 atoms are held. The added element's arrangement is a chosen model, p(2×2), and wasn't compared with others, such as mixed, clustered or misfitted ones. In PBEsol the slab's moments of over 0.3 μB are all parallel. The clean slab was relaxed in each semilocal method, also from one random shake, which found nothing lower by over 0.02 eV. No other reconstruction was tried, whatever the real face does.", "method": {"PBEsol": "Plane-wave PAW in the DFT code, with a cutoff of 420 eV (the middle of a smooth one), 3 × 3 k-points centred on Γ, Gaussian smearing of 0.15 eV extrapolated to zero, and a dipole correction. Spin is collinear, with a free moment. Each site and saddle is converged to 0.03 eV/Å on DFT's own forces, and each saddle's DFT curvature along its path is negative or nearly zero, unless a doubt says otherwise. Forces had an SCF tolerance of 1e-6 eV an atom, which is looser than the default. Each energy had the default, and the program's search for lower electronic states. In a magnetic slab that search keeps the order of the slab's moments.", "r²SCAN+rVV10": "Converged in the same way at its own lattice constant (+0.2%), with a cutoff of 510 eV. Its points began at PBEsol's, and it had no search of its own for other sites or paths.", "RPBE": "Converged in the same way at its own lattice constant (+1.4%), with a cutoff of 420 eV. Its points began at PBEsol's, and it had no search of its own for other sites or paths.", "search": "The learned potential PET-OMat-S v1.0.0, corrected to this case's 25 PBEsol points, proposed the structures. From 14 unlike places it found 3 sites and traced 8 paths between sites, and 3 exchanges with one surface atom, of which DFT followed the lowest if it came within about 0.6 eV of the hops. Every energy here is DFT's, but which sites a saddle joins, and the stability of each point in other directions, rest on that corrected potential.", "left_out": "The energies have no zero-point or thermal part, and no spin–orbit coupling. The cell is neutral, and the surface has no defects but those named."}, "known_errors": ["No measurement on a strained, capped, alloyed or partly covered metal was compared. Against 87 measured barriers on flat faces, mostly of metals, r²SCAN+rVV10's median error is 26% (0.08 eV), more often too high than too low, which misses our mark of 20%. Between cases that share an adatom or a substrate and differ by over 0.1 eV, it has the right order in 169 of 186 pairs, with a mean error of 47% of the mean difference. The measurements have errors too, and those of different laboratories sometimes differ severalfold. On the 67 that all three have, the median errors are 25% in r²SCAN+rVV10, 26% in PBEsol and 19% in RPBE.", "Against 26 measured adsorption energies of metal atoms, nearly all on metals, r²SCAN+rVV10's median error is 26% (0.53 eV; always guessing the measured median gives 15%), and it binds too strongly in 21. That misses our mark of 10%.", "A harder search from other starts, begun on another potential, was made for 24 random cases of this sort. It changed none of 31 barriers by over 0.03 eV, and 2 more had a value in only one of the searches. Rearranged structures are only met by chance, and it met one over 0.1 eV below the usual search's lowest in 1 of those cases. In one its lowest site was 1.6 eV (20%) higher.", "In 15 random cases on flat metals, two more layers with a finer k-mesh and more vacuum changed barriers by a mean of 0.01 eV (2% of their mean size) and at most 0.03 eV, and adsorption energies by a mean of 0.04 eV (1% or less of their mean size) and at most 0.14 eV. In 1 case the larger cell gave no barrier. In one more the two cells' lowest sites were unlike structures, 2.8 eV apart.", "In 11 random cases on flat metals, a wider cell changed barriers by a mean of 0.01 eV (3% of their mean size) and at most 0.07 eV, and adsorption energies by a mean of 0.04 eV (1% of their mean size) and at most 0.11 eV. In one more the two cells' lowest sites were unlike structures, 1.1 eV apart."], "meanings": "An adsorption energy is from the clean slab and the free atom, and is negative where the atom binds. A barrier for hopping is the highest saddle on the lowest route that was found from the adatom's lowest site to a copy of it, less that site's energy. A structure counts as rearranged, and not as a site, if an atom of the slab has left its place, or if the adatom lies over 2 Å below where it would touch the slab from above (by covalent radii). In an exchange the adatom takes a surface atom's place, and that atom becomes the adatom. Its barrier also counts from the lowest site.", "energies_eV": {"barrier for hopping, in the easiest direction": {"PBEsol": 1.61, "r²SCAN+rVV10": 0.947, "RPBE": 1.234}, "barrier for exchange with a surface atom": {"PBEsol": 1.91, "r²SCAN+rVV10": 2.74, "RPBE": 2.274}, "adsorption energy": {"PBEsol": -8.058, "r²SCAN+rVV10": -6.707, "RPBE": -6.573}}, "agreement_between_methods": ["The barrier for hopping spans 0.663 eV among these 3 methods, or 52% of their mean size.", "The adsorption energy spans 1.485 eV among these 3 methods, or 21% of their mean size.", "Of the easiest hop and exchange, the easiest hop is lower in PBEsol, r²SCAN+rVV10 and RPBE.", "They agree on the sign of each energy that more than one of them gives."], "rates_per_second": {"about": "At 25, 100, 250 and 400 °C, for crossing one copy of that saddle from the site that its barrier counts from, by transition-state theory with no tunnelling or recrossing. Every method takes PBEsol's prefactors, which treat the adatom alone, on a held slab, as a quantum harmonic oscillator. The prefactors haven't been checked against measurements, and an error of 0.1 eV in a barrier changes a rate 49-fold at 25 °C and 5.6-fold at 400 °C.", "hopping, in the easiest direction": {"prefactor": "2.1e12, 2.1e12, 2.1e12, 2.1e12 (from vibrations of 2.5, 3.1 and 5.3 THz at the site, and 3.5 and 5.7 THz across the saddle)", "PBEsol": "1.3e-15, 3.8e-10, 6.5e-4, 1.9e0", "r²SCAN+rVV10": "2.1e-4, 3.4e-1, 1.6e3, 1.7e5", "RPBE": "2.9e-9, 4.5e-5, 2.7e0, 1.2e3", "fastest_over_slowest": "1.6e11, 9.0e8, 2.4e6, 9.2e4"}, "exchange with a surface atom": {"prefactor": "2.1e12, 2.1e12, 2.1e12, 2.1e12 (assumed to be that for hopping in the easiest direction, so these rates may be tenfold off or more)", "PBEsol": "1.1e-20, 3.3e-14, 8.3e-7, 1.1e-2", "r²SCAN+rVV10": "1.0e-34, 2.1e-25, 8.4e-15, 6.4e-9", "RPBE": "7.6e-27, 4.1e-19, 2.6e-10, 2.0e-5", "fastest_over_slowest": "1.1e14, 1.6e11, 9.9e7, 1.6e6"}}, "routes_in_PBEsol": {"barrier for hopping, in the easiest direction": "Routes of this height span the whole plane. On the corrected potential one of them has 3 moves, of 2.8, 1.5 and 1.6 Å, and advances by (1.8, -5.2) Å.", "barrier for exchange with a surface atom": "On the corrected potential the W atom that is pushed out ends 4.5 Å from where the adatom was."}, "sites_and_saddles_in_PBEsol": {"lowest site": {"place": "0.4 Å from a long bridge (the lattice's own site)", "nearest_neighbours_A": "1 Mn at 2.22, 1 W at 2.56, 2 W at 2.64", "height_over_the_clean_slab's_outermost_atom_A": 1.57, "most_displaced_atom_of_the_slab": "Mn, by 0.19 Å", "adatom's_Bader_charge_e": -0.13, "adatom's_Hirshfeld_moment_muB_along_the_top_layer's": 0.02, "change_in_the_work_function_eV": -0.36, "atoms_around_the_adatom_A": "W 0.00 0.00 0.00; Mn -0.81 -1.14 -1.72; W 1.18 1.66 -1.55; W -1.55 1.52 -1.49; W 1.95 -0.96 -1.49; W 0.21 0.29 -3.69; W -3.38 -0.98 -1.55; W 0.20 -3.52 -1.55"}, "saddle of the hop": {"energy_over_the_lowest_site_eV": 1.61, "place": "a short bridge", "nearest_neighbours_A": "1 W at 2.37, 1 W at 2.39", "height_over_the_clean_slab's_outermost_atom_A": 1.86, "most_displaced_atom_of_the_slab": "Mn, by 0.16 Å", "adatom's_Bader_charge_e": -0.15, "adatom's_Hirshfeld_moment_muB_along_the_top_layer's": -0.04, "change_in_the_work_function_eV": -0.36, "adatom's_rough_share_of_the_motion_along_the_path": 0.92, "atoms_around_the_adatom_A": "W 0.00 0.00 0.00; W -0.60 1.34 -1.85; W 0.35 -1.42 -1.89; Mn 2.10 1.20 -1.82; W -2.35 -1.25 -1.78; W 3.07 -1.35 -1.83; Mn -3.34 1.28 -1.93"}, "saddle of the exchange": {"energy_over_the_lowest_site_eV": 1.91, "nearest_neighbours_A": "1 Mn at 2.21, 1 W at 2.41, 1 W at 2.62, 2 W at 2.79, 1 W at 2.84", "height_over_the_clean_slab's_outermost_atom_A": 0.31, "most_displaced_atom_of_the_slab": "W, by 1.50 Å, with its neighbours 1 Mn at 2.12, 1 W at 2.41, 1 W at 2.57 Å", "adatom's_Bader_charge_e": -0.09, "adatom's_Hirshfeld_moment_muB_along_the_top_layer's": 0.0, "change_in_the_work_function_eV": 0.05, "adatom's_rough_share_of_the_motion_along_the_path": 0.36, "atoms_around_the_adatom_A": "W 0.00 0.00 0.00; Mn -0.45 2.12 -0.45; W 1.10 -2.12 0.30; W -2.38 -1.05 -0.27; W 1.34 0.39 -2.41; W -1.36 0.35 -2.42; W 2.24 1.73 -0.30; W -0.42 -2.23 -2.30; W 3.23 -0.79 -0.28; W -3.04 1.58 -0.27; W -1.41 -3.58 -0.26; W 0.46 2.99 -2.48; W 2.25 -2.21 -2.39"}}, "clean_surface": {"work_function_eV": {"PBEsol": 4.8, "r²SCAN+rVV10": 4.88, "RPBE": 4.57}, "top_layer's_d_band_centre_from_the_Fermi_level_eV": {"PBEsol": {"Mn": -0.4, "W": -0.0}}, "largest_Hirshfeld_moment_of_an_atom_muB": {"PBEsol": 2.34, "r²SCAN+rVV10": 3.53, "RPBE": 2.98}}, "free_atom": {"moment_muB": {"PBEsol": 6.0, "r²SCAN+rVV10": 6.0, "RPBE": 6.0}, "note": "Each is that method's lowest state, while the real atom has 4 unpaired electrons (by ASE's table)."}, "run_times": ["r²SCAN+rVV10 relaxation of a bulk metal in the DFT code (1 atoms): 9 s on 8 vCPUs (AMD EPYC).", "r²SCAN+rVV10 relaxation of a clean slab (64 atoms): 446 s on 16 vCPUs (AMD EPYC).", "PBEsol relaxation of a bulk metal in the DFT code (1 atoms): 8 s on 8 vCPUs (AMD EPYC).", "PBEsol relaxation of a clean slab, 2 runs (64 atoms): 62 to 636 s each on 16 vCPUs (AMD EPYC, Intel Xeon).", "search for sites and paths on the learned potential PET-OMat-S v1.0.0 (65 atoms): 225 s on 8 vCPUs (AMD EPYC).", "PBEsol single points that steer the search in the DFT code, 9 runs (65 atoms): 175 to 597 s each on 16 vCPUs (AMD EPYC, AMD EPYC 9755, Intel Xeon, Intel Xeon 6975P-C).", "search for sites and paths on the learned potential PET-OMat-S v1.0.0, corrected to the DFT points so far, 3 runs (65 atoms): 199 to 424 s each on 8 vCPUs (AMD EPYC, Intel Xeon).", "PBEsol points that settle a minimum, and its search for lower states, in the DFT code (65 atoms): 432 s on 16 vCPUs (AMD EPYC).", "PBEsol points that settle a saddle, and its search for lower states, in the DFT code, 2 runs (65 atoms): 775 to 2,268 s each on 16 vCPUs (Intel Xeon).", "PBEsol single point of a clean slab, with the search for lower states, in the DFT code (64 atoms): 687 s on 16 vCPUs (Intel Xeon).", "PBEsol states of a free atom in the DFT code (1 atoms): 13 s on 8 vCPUs (AMD EPYC).", "PBEsol single points for the adatom's vibrations in the DFT code, 2 runs (65 atoms): 291 to 704 s each on 16 vCPUs (AMD EPYC, Intel Xeon).", "r²SCAN+rVV10 single point of a clean slab, with the search for lower states, in the DFT code (64 atoms): 467 s on 16 vCPUs (AMD EPYC).", "r²SCAN+rVV10 states of a free atom in the DFT code (1 atoms): 32 s on 8 vCPUs (AMD EPYC).", "r²SCAN+rVV10 points that settle a minimum, and its search for lower states, in the DFT code (65 atoms): 1,248 s on 16 vCPUs (AMD EPYC).", "r²SCAN+rVV10 points that settle a saddle, and its search for lower states, in the DFT code, 2 runs (65 atoms): 2,371 to 4,412 s each on 16 vCPUs (Intel Xeon).", "RPBE relaxation of a bulk metal in the DFT code (1 atoms): 7 s on 8 vCPUs (AMD EPYC).", "RPBE relaxation of a clean slab, 2 runs (64 atoms): 50 to 989 s each on 16 vCPUs (AMD EPYC).", "RPBE single point of a clean slab, with the search for lower states, in the DFT code (64 atoms): 824 s on 16 vCPUs (Intel Xeon).", "RPBE states of a free atom in the DFT code (1 atoms): 13 s on 8 vCPUs (AMD EPYC).", "RPBE points that settle a minimum, and its search for lower states, in the DFT code (65 atoms): 693 s on 16 vCPUs (AMD EPYC).", "RPBE points that settle a saddle, and its search for lower states, in the DFT code, 2 runs (65 atoms): 872 to 1,706 s each on 16 vCPUs (AMD EPYC, Intel Xeon)."]}